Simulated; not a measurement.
{"formula": "Ti5Au6Al", "space_group": "Immm", "property": "Mössbauer parameters", "of": {"nucleus": "197Au"}, "method": {"name": "r²SCAN", "program": "dft", "known_error": "Those of linear gold(I) were 11 to 38% too small, and those of square-planar gold(III) up to 1.9 mm/s off, most of all where the measured one is near zero. These runs use the DFT code's usual PAW data, as the ground state did."}, "notes": ["The hyperfine field rests on the calculated magnetic order, leaves out its orbital and dipolar parts, which can be as large, and isn't given as a value. It has hardly been tested at this nucleus, and may be several times off.", "Spin–orbit coupling is left out, which can move the gradients at and beside Au. In our tests it moved some heavy elements' by next to nothing, and Bi's in Bi₂Se₃ by over half.", "The gradients are those of the magnetic state, whose order, uneven filling of the orbitals or slight distortion can give a site a gradient or an asymmetry that the structure's symmetry forbids.", "The line was fitted to shifts from −1.47 to +2.45 mm/s, so one outside that range may be further off.", "The remaining notes are on the crystal's structure and ground state.", "r²SCAN can give a metal moments that are too large, or that the real one lacks, and can choose the wrong order."], "caution": "The crystal's structure or ground state is in some doubt; see the notes after the results.", "structure": {"cell": {"a": 4.459, "b": 6.823, "c": 13.322}, "sites": [["Ti", "2a", 0, 0, 0], ["Ti", "4i", 0, 0, 0.3101], ["Ti", "4j", 0.5, 0, 0.1595], ["Au", "4h", 0, 0.2231, 0.5], ["Au", "8l", 0, 0.2762, 0.1557], ["Al", "2d", 0.5, 0, 0.5]], "relaxed_in": "r²SCAN", "starting_structure": "a calculated one from the Alexandria database"}, "values": {"sites": {"Au1": {"isomer_shift_mm_per_s": null, "quadrupole_splitting_mm_per_s": 0.41, "Vzz_1e21_V_per_m2": 3.88, "asymmetry": 0.15, "Vzz_axis": "along a", "contact_hyperfine_field_T": null}, "Au2": {"isomer_shift_mm_per_s": null, "quadrupole_splitting_mm_per_s": -0.91, "Vzz_1e21_V_per_m2": -8.61, "asymmetry": 0.09, "Vzz_axis": "at 64° to its shortest bond (to Al)", "contact_hyperfine_field_T": null}}}, "ground_state": {"method": "r²SCAN", "program": "dft", "energy_above_hull_meV_per_atom": 49, "magnetic_order": "ferromagnetic", "kind_of_order_is_decided_in_this_method": false}, "notes_on_the_results": {"notes": ["The parameters are for atoms at rest. Velocities are for the γ ray of 77.3 keV. The splitting has the sign of eQVzz, for the ground level's tabulated quadrupole moment Q of +547 mb (Stone, IAEA, INDC(NDS)-0833, 2021). A site's number counts its element's sites in the structure's order.", "At Au1 the isomer shift comes out as +3.80 mm/s.", "At Au1 the calculation gives a contact hyperfine field of −51.2 T, counted as positive along the crystal's net spin moment.", "At Au2 the isomer shift comes out as +5.19 mm/s.", "At Au2 the calculation gives a contact hyperfine field of −64.1 T, counted as positive along the crystal's net spin moment.", "By Löwdin's projections in the DFT code, Au1's d orbitals hold 9.59 electrons, and dxy + dx²−y² − (dxz + dyz)/2 − dz² is +0.01, with z along the axis of Vzz; Au2's d orbitals hold 9.57 electrons, and dxy + dx²−y² − (dxz + dyz)/2 − dz² is +0.02, with z along the axis of Vzz. These counts move charge from anions to cations, so they compare only between sites with like neighbours, and to about 0.03 electron. A positive imbalance makes Vzz more positive, but uneven p orbitals, which aren't counted, often outweigh it.", "The isomer shift is against a source in Pt, from the density at the nucleus by a straight line that is fitted to the measured shifts of 12 sites. It misses those by nearly a fifth of their range, so the shift isn't given as a value.", "The remaining notes are on the crystal's structure and ground state.", "The magnetic order is undecided, since the lowest states are too close to rank with confidence."]}, "run_times": {"this_property": ["r²SCAN single point with electric field gradients (12 atoms, 960 k-points, spin-polarised): 2.4 min on 16 vCPUs (Intel Xeon).", "r²SCAN single point with electric field gradients on a coarser k-mesh as a check (12 atoms, 432 k-points, spin-polarised): 86 s on 4 vCPUs (Intel Xeon).", "r²SCAN single point (12 atoms, 480 k-points, spin-polarised): 76 s on 16 vCPUs (Intel Xeon).", "Together these used 65 vCPU-minutes."]}}